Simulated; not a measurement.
{"formula": "Cs3CaCd2F9", "space_group": "P-3m1", "property": "refractive index and optical absorption", "method": {"name": "r²SCAN by independent particles, moved to HSE06's gap, without excitons, local fields, phonons or spin–orbit coupling", "program": "dft", "known_error": "In our tests on 54 crystals with direct gaps over 1.2 eV, it missed the refractive index measured below the gap by 3% on average, while Abbe numbers were about a quarter too high, and absorption near the edge was often only half the measured."}, "notes": ["The onsets rest on HSE06's gap, which is too narrow in such halides, and leave out excitons, which lower a real edge and so take back part of that error. In our tests on five, that gap lay from 1.5 eV under the measured edge of absorption to 0.3 above it.", "The remaining notes are on the crystal's structure and ground state.", "The gap of a halide in r²SCAN is typically 25 to 35% too narrow, by our tests."], "structure": {"cell": {"a": 6.349, "c": 7.777}, "sites": [["Cs", "1a", 0, 0, 0], ["Cs", "2d", "1/3", "2/3", 0.33], ["Ca", "1b", 0, 0, 0.5], ["Cd", "2d", "1/3", "2/3", 0.833], ["F", "3e", 0.5, 0, 0], ["F", "6i", 0.1671, 0.8329, 0.6674]], "relaxed_in": "r²SCAN", "starting_structure": "a calculated one from the Alexandria database"}, "values": {"refractive_index_at_long_wavelengths": 1.54, "electronic_permittivity": 2.38, "refractive_index_at_589_nm": 1.55, "birefringence_at_long_wavelengths": 0.0, "birefringence_at_589_nm": 0.0, "abbe_number": 79, "onset_of_direct_absorption_at_1_per_μm_eV": 7.12, "onset_above_band_gap_eV": 0.55, "onset_of_direct_absorption_at_10_per_μm_eV": 7.73, "direct_absorption_at_589_nm_per_μm": 0, "efficiency_of_an_ideal_solar_cell_0.5_μm_thick_by_direct_absorption_percent": 0.0}, "ground_state": {"method": "r²SCAN", "program": "dft", "energy_above_hull_meV_per_atom": 0, "magnetic_order": "none"}, "notes_on_the_results": {"notes": ["Every transition is moved up by 1.30 eV, which makes the least direct gap 6.58 eV, as in HSE06. That is also its band gap, to within 0.02 eV.", "The transition across r²SCAN's least direct gap, at Γ, is weak: its Kane energy 2|p|²/m is 0.19 eV, as a mean over polarisations (0.28 across c and 0.00 along c). That is summed over the 2 transitions within about 0.03 eV of the lowest. The first transition at that point whose mean Kane energy is 1 eV or more lies 0.83 eV higher.", "Direct absorption that is under 1 per μm, but can still matter in a thick piece, begins at the least direct gap of 6.58 eV.", "Some polarisation reaches 1 per μm at 7.01 eV, and at 7.41 eV all of them do, a spread of 0.39 eV. By axis, it is first reached at 7.01 eV across c and 7.41 eV along c.", "Up to 14 eV, the mean ε₂, smoothed by 0.1 eV, has peaks of 1.1 at 9.0 eV, 1.3 at 9.5 eV and 2.8 at 11.8 eV."]}, "run_times": {"this_property": ["HSE06 single point with band energies (15 atoms, 18 k-points, bands at 3 k-points): 11 s on 16 vCPUs (AMD EPYC).", "r²SCAN single point with independent-particle optics (15 atoms, 100 k-points, 129 bands, k·p interpolation between the k-points): 69 s on 4 vCPUs (Intel Xeon).", "r²SCAN single point with independent-particle optics (15 atoms, 100 k-points, 1 k-point for the optics, 38 empty bands): 22 s on 4 vCPUs (Intel Xeon).", "Together these used 9.0 vCPU-minutes."]}}